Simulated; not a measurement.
{"formula": "Sb2TeS5", "space_group": "Cmcm", "property": "orbital make-up of the electronic states", "method": {"name": "r²SCAN+rVV10, with Löwdin's projections of the states", "program": "our DFT code", "known_error": "In our tests on 61 crystals, our DFT code and VASP agreed within 0.05 eV on a centre and 1 point on a share nine times in ten, but another choice of orbitals often changes a share by 10 to 60% of itself, and typically moves a centre by 0.1 eV, or by 0.3 for an early metal's d and 0.7 for a metal's p."}, "notes": ["Our DFT code projects the states on free atoms' orbitals, made orthogonal by Löwdin's method, and our own script averages over energy, so counts and shares are approximate.", "A shell's centre is the mean energy of the middle 80% of its filled states, over all its element's atoms, and its marks are the means around their 10% and 90% points. Its count includes its share of the bonds, so a formally empty shell has one too.", "Energies are from the valence-band top, and states are counted down to −17 eV. A shell may have gaps between its marks, so its centre is a mean and needn't be a level. Weight in a distant band can pull a mark far out, and the centre too.", "The shares of the highest filled and the lowest empty state are means over any states that are degenerate with them. Those within 0.3 eV can differ, since a flatter band nearby can outweigh that state.", "The rest of the states lies in shells that aren't named, such as most elements' outer s, or in no orbital, as between the atoms.", "These states are calculated without spin–orbit coupling, which would split Sb 5p and Te 5p, and could mix or swap the make-up of the band edges.", "The remaining notes are on the crystal's structure and ground state.", "The ground state's two gaps alone don't show whether spin–orbit coupling has inverted the bands.", "Without spin–orbit coupling, a narrow gap in r²SCAN+rVV10 of a compound of Sb, Te, Hg or Tl can be too wide as well as too narrow."], "structure": {"cell": {"a": 5.376, "b": 14.383, "c": 12.362}, "sites": [["Sb", "8f", 0, 0.1677, 0.0648], ["Te", "4c", 0, 0.8305, 0.25], ["S", "4c", 0, 0.289, 0.25], ["S", "8f", 0, 0.0589, 0.609], ["S", "8f", 0, 0.3082, 0.5488]], "relaxed_in": "r²SCAN+rVV10", "starting_structure": "a calculated one from the Alexandria database"}, "values": {"filled_shells": {"Sb 5s": {"electrons_per_atom": 1.9, "centre_eV": -8.23, "lower_mark_eV": -13.4, "upper_mark_eV": -1.2}, "Sb 5p": {"electrons_per_atom": 2.3, "centre_eV": null, "lower_mark_eV": null, "upper_mark_eV": -1.6}, "Te 5s": {"electrons_per_atom": 1.9, "centre_eV": -11.79, "lower_mark_eV": -15.1, "upper_mark_eV": -4.0}, "Te 5p": {"electrons_per_atom": 3.1, "centre_eV": null, "lower_mark_eV": null, "upper_mark_eV": -2.3}, "S 3p": {"electrons_per_atom": 4.6, "centre_eV": -2.55, "lower_mark_eV": -6.2, "upper_mark_eV": -0.7}}, "shares_within_0.3_eV_of_the_valence_band_top_percent": {"S 3p": 72, "Sb 5s": 13, "Sb 5p": 8, "Te 5p": 2, "Te 5s": 1, "the rest": 3}, "shares_within_0.3_eV_of_the_conduction_band_bottom_percent": {"Te 5p": 42, "S 3p": 39, "Sb 5p": 5, "Sb 5s": 2, "Te 5s": 2, "the rest": 11}, "shares_of_the_highest_filled_state_percent": {"S 3p": 73, "Sb 5s": 14, "Sb 5p": 4, "Te 5p": 3, "Te 5s": 2, "the rest": 3}, "shares_of_the_lowest_empty_state_percent": {"Te 5p": 48, "S 3p": 31, "Sb 5p": 6, "Sb 5s": 1, "the rest": 13}}, "ground_state": {"method": "r²SCAN+rVV10", "program": "our DFT code", "energy_above_hull_meV_per_atom": 120, "magnetic_order": "none"}, "notes_on_the_results": {"notes": ["Part of Sb 5p lies far down, among the s bands, which pull its lower mark down to −12.5 eV, and can pull its centre too, which comes out at −4.61 eV, so neither is given as a value.", "Part of Te 5p lies far down, among the s bands, which pull its lower mark down to −12.1 eV, and can pull its centre too, which comes out at −5.18 eV, so neither is given as a value."]}, "run_times": {"this_property": ["Our DFT code, r²SCAN+rVV10 single point with density of states (16 atoms, 108 k-points, 605-point k-mesh for the density of states): 34 s on 16 vCPUs (AMD EPYC)."]}}